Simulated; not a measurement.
{"formula": "Ba2AgZrSe5", "space_group": "Cmc2_1", "property": "Bader charges", "method": {"name": "r²SCAN+rVV10, with Bader's analysis of the density", "program": "our DFT code", "known_error": "In our tests on over 100 crystals, our DFT code's and VASP's mean charges of an element differed by 0.01 e in the median, and by about 0.3 e at most, in perchlorates, where our DFT code's match a calculation with all the electrons."}, "notes": ["Sites are numbered by element in the order of the structure's list, and are given only where an element's atoms differ by 0.05 e or more.", "A Bader charge is not an oxidation state: in a salt it's usually smaller, and in an alloy it also counts how the atoms share the space.", "Our own script averages the atoms' charges, and gives any maximum of the density on a bond between two like atoms of a non-metal or metalloid to those atoms.", "Electrons between the atoms, as in an electride, count as an atom's unless the density has a maximum there."], "values": {"mean_charges_e": {"Ag": 0.27, "Ba": 1.44, "Zr": 2.06, "Se": -1.04}, "charges_of_unlike_sites_e": {"Se1": -0.98, "Se2": -1.21, "Se3": -1.16, "Se4": -1.17, "Se5": -0.69}, "mean_basin_volumes_Å3": {"Ag": 21.8, "Ba": 26.3, "Zr": 14.0, "Se": 32.4}}, "structure": {"cell": {"a": 4.116, "b": 18.594, "c": 13.094}, "sites": [["Ag", "4a", 0, 0.0466, 0], ["Ba", "4a", 0, 0.3721, 0.1213], ["Ba", "4a", 0, 0.3826, 0.7474], ["Zr", "4a", 0, 0.2969, 0.4252], ["Se", "4a", 0, 0.0046, 0.6779], ["Se", "4a", 0, 0.1557, 0.4318], ["Se", "4a", 0, 0.1958, 0.0663], ["Se", "4a", 0, 0.2071, 0.7879], ["Se", "4a", 0, 0.4455, 0.3877]], "relaxed_in": "r²SCAN+rVV10", "starting_structure": "a calculated one from the Alexandria database"}, "ground_state": {"method": "r²SCAN+rVV10", "program": "our DFT code", "energy_above_hull_meV_per_atom": 78, "magnetic_order": "none"}, "run_times": {"this_property": ["Our DFT code, r²SCAN+rVV10 single point with Bader charges (18 atoms, 180 k-points): 1.8 min on 16 vCPUs (Intel Xeon)."]}}